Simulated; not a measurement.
{"formula": "Ba2NpO5", "space_group": "C2/c", "property": "refractive index and optical absorption", "method": {"name": "r²SCAN by independent particles, moved to HSE06's gap, without excitons, local fields, phonons or spin–orbit coupling", "program": "dft", "known_error": "We have no test on magnets, and in our tests on 54 other crystals with direct gaps over 1.2 eV, it missed the refractive index measured below the gap by 3% on average."}, "notes": ["Spin–orbit coupling, which is left out, splits a partly filled f shell, and may change the gap and this spectrum markedly.", "The onsets share the error of HSE06's gap. We have no test on such magnets, and in our tests on four magnetic dioxides of actinides HSE06 missed the measured gap by 0.3 eV on average.", "Coordinates of k are in the reciprocal axes of the conventional cell.", "The remaining notes are on the crystal's structure and ground state.", "A partly filled 5f shell has several states in r²SCAN, and a calculation can end in one that is up to 0.1 eV per atom above the lowest, with another gap and another ranking of the magnetic orders.", "The ground state's moments on neptunium are the spins alone, without the orbital moments that spin–orbit coupling brings. The real moments on neptunium, and their order, may be quite different, or they may vanish.", "r²SCAN puts the filled 5f levels of neptunium too high and the empty ones too low, so the real gap may be much wider than r²SCAN's, as it was by 1.5 to 2 eV in our tests of three dioxides.", "With spin–orbit coupling a gap in r²SCAN is usually too narrow, so it needn't be nearer the real one than the gap without.", "r²SCAN can choose the wrong magnetic order, or give one to a crystal that really has none."], "caution": "Some of these results are doubtful; see the notes after them.", "structure": {"cell": {"a": 12.175, "b": 5.97, "c": 8.439, "beta": 109.91}, "sites": [["Ba", "8f", 0.1666, 0.4655, 0.3318], ["Np", "4a", 0, 0, 0], ["O", "4e", 0, 0.1096, 0.25], ["O", "8f", 0.128, 0.22, 0.0341], ["O", "8f", 0.1286, 0.2355, 0.5923]], "relaxed_in": "r²SCAN", "starting_structure": "a calculated one from the Alexandria database"}, "values": {"refractive_index_at_long_wavelengths": 1.93, "electronic_permittivity": 3.74, "refractive_index_at_589_nm": 1.97, "refractive_index_at_589_nm_by_polarisation": {"along c": 1.93, "along b": 1.98, "perpendicular to the bc plane": 2.01}, "birefringence_at_long_wavelengths": 0.081, "birefringence_at_589_nm": 0.08, "abbe_number": 36, "onset_of_direct_absorption_at_1_per_μm_eV": 5.11, "onset_above_band_gap_eV": 1.05, "onset_of_direct_absorption_at_10_per_μm_eV": 5.32, "direct_absorption_at_589_nm_per_μm": 0, "efficiency_of_an_ideal_solar_cell_0.5_μm_thick_by_direct_absorption_percent": 0.0}, "ground_state": {"method": "r²SCAN", "program": "dft", "energy_above_hull_meV_per_atom": 0, "magnetic_order": "antiferromagnetic"}, "notes_on_the_results": {"notes": ["Every transition is moved up by 2.17 eV, which makes the least direct gap 4.11 eV, as in HSE06. The band gap in HSE06 is 4.06 eV, and without phonons nothing is absorbed between the two.", "The transition across r²SCAN's least direct gap, at the zone-boundary point k = (0.5, 0.5, 0), is forbidden or nearly so: its Kane energy 2|p|²/m is under 0.01 eV. No transition at that point up to 3.0 eV higher has a mean Kane energy of 1 eV.", "Direct absorption that is under 1 per μm, but can still matter in a thick piece, begins at the least direct gap of 4.11 eV.", "Some polarisation reaches 1 per μm at 4.36 eV, but from 4.45 to 4.80 eV none does, and only at 5.16 eV do they all. The first polarisation lies at 3° from c and the last along b, 90° apart. In between, the strongest absorption falls back to 0.12 per μm, at 4.52 eV.", "Up to 11 eV, the mean ε₂, smoothed by 0.1 eV, has peaks of 3.4 at 5.7 eV, 4.6 at 8.1 eV and 3.2 at 10.1 eV.", "The shift exceeds the gap that it corrects, so the strength of the absorption near the edge is uncertain. Where that absorption is strong, the index is uncertain too, even at long wavelengths. In a magnet one shift for all transitions is crude, and those within an ion's own shell, which colour many such crystals, are missing. With Np, spin–orbit coupling could lower the edge by anything from almost nothing to about 1.2 eV, and no value from this spectrum is corrected for that. If p, d or f levels of Np form a band edge, spin–orbit coupling mixes them, which can brighten a weak or forbidden transition, though not one that parity forbids, and can shrink the spread between polarisations. r²SCAN misplaces the f levels of Np, so the transitions from or to them are unreliable.", "A weaker band lies below the main absorption, and the onset at 1 per μm may be either's."]}, "run_times": {"this_property": ["HSE06 single point with band energies, 2 runs (16 atoms, 30 k-points, spin-polarised): 5.2 min (bands at 7 k-points) and 12 min (bands at 9 k-points) on 16 vCPUs.", "PBEsol+U single point, 2 runs (16 atoms, 15 k-points, spin-polarised): 13 s each on 4 vCPUs.", "PBEsol+U search for the lowest filling of the orbitals (16 atoms, 15 k-points, spin-polarised, light settings): 11 s on 4 vCPUs (AMD EPYC).", "r²SCAN single point with independent-particle optics, 2 runs (16 atoms, 162 k-points, spin-polarised): 3.1 min (1 k-point for the optics, 69 empty bands) and 41 min (102 empty bands, k·p interpolation between the k-points) on 4 vCPUs.", "Together these used 7.5 vCPU-hours."]}}